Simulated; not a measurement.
{"fragment": "SiH2Cl", "formula": "SiH2Cl", "covered_by": "Me-amd*, 5 in the cell, or 3.2 a nm²", "abbreviations": {"Me-amd": "N,N'-dimethylacetamidinate, C4H9N2"}, "face": "CoSi(100)", "about": "Part of a network of reactions for the thermal atomic layer deposition of CoSi on itself. The slab was cut from the crystal at rev-vdW-DF2's lattice (a = 4.419 Å), and is 7.5 Å thick, with its lowest 50% of atoms held and Co and Si outermost. In rev-vdW-DF2 it had the lowest surface energy, by only 1 to 3%, of 29 endings of 6 low-index faces that aren't polar, each in its smallest cell, at chemical potentials midway between those of the film's equilibria with its two neighbouring solids. In rev-vdW-DF2's tests of this slab with Cl, CO and an adatom, a finer k-mesh than the energies' moved an energy of adsorption by up to 0.008 eV (0.5%), a wider cell (where the site was the same) by 0.005 eV (0.3%), and more held layers by 0.01 eV (0.7%), where the percentages are of those energies' mean size. The clean slab has no moment in rev-vdW-DF2, but r²SCAN+rVV10 has a magnetic state that is 20 meV an atom lower, which isn't used.", "method": "Plane-wave PAW DFT in our DFT code. rev-vdW-DF2 made the structures and vibrations, from starts that learned potentials proposed, and r²SCAN+rVV10, optB88-vdW and RPBE are single points on those structures. optB88-vdW is close kin to rev-vdW-DF2, so their agreement shows little. RPBE has no dispersion, so it binds large fragments too weakly, to the slab and to each other. A star marks what is adsorbed. Energies are electronic, with no zero-point energy unless they say so. PET-MAD ran with D3 dispersion. The slab is Co64Si64, with its lowest 64 atoms held, in a cell of 1.56 nm² by 25 Å, with a dipole correction. Its k-mesh is 2×2 shifted for structures and 2×2 shifted for energies, which are extrapolated from a Gaussian smearing of 0.2 eV. Each energy had a search for lower electronic states. rev-vdW-DF2's also tested for a magnet, and the other methods have spin only where it found one. In a bond or a structure the slab's atoms are marked (s) and the layer's (l), and z is from the slab's highest atom under the layer alone. Atoms count as bonded within 1.22 times the sum of their covalent radii plus 0.1 Å, and hollows of different stacking aren't told apart. Wavenumbers are with the slab held still, so by the reduced mass the stretch of a bond to one of its atoms is too low, by up to about half where that atom is much the lighter. The layer is held still too, so the stretch of a heavy atom's bond to one of its light atoms can be several times too low. The layer's copies are spectators, and whatever the equation names is added to them. Every structure has that same count, which stay whole on the slab but are arranged anew, and its energy is taken against the layer alone, as its own search arranged it, which needn't be the lowest way. What is added can squeeze the spectators into the rest of a small cell, which can cost more than on a wide face at this coverage. Only a metal atom that is added, bare or in a complex, may bond to spectators, and not if one of its ligands is their like. Any other bond to one counts as another species, and so as another step. Whether such a layer would form, or last at a process's temperature, isn't tested here.", "the_layer_alone_in_rev-vdW-DF2": {"copies_by_their_bonds": {"N to 1 Co; N to 1 Si": 5}}, "known_errors": ["Against 9 binding energies of H, O and small molecules on Ru, Rh and Ir, derived from measurements, the mean absolute error was 0.33 eV (29% of the mean size) in rev-vdW-DF2, 0.49 (43%) in r²SCAN+rVV10, 0.33 (29%) in optB88-vdW and 0.29 (25%) in RPBE. In rev-vdW-DF2, all of them were too strong. RPBE's error is mostly that of NH₃ and two alkanes, which it binds too weakly or not at all. In rev-vdW-DF2, 7 differences between them of over 0.2 eV (0.61 on average) were 25% off, and 100% had the right sign. So rev-vdW-DF2 missed our pass mark (0.2 eV and 25%, with differences under 50% off and 85% right in sign). Trends between faces are barely tested. No measured case had a halogen, a precursor or a large ligand, or was on Mo or a compound.", "That check is of clean faces. Among spectators only two values were checked, water's binding among O on Ru and CO's barrier to burning among O on Rh (with 0.44 of a layer, against the measured 0.5), and the mean absolute error was 0.18 eV (20% of the mean size) in rev-vdW-DF2, 0.33 (37%) in r²SCAN+rVV10, 0.18 (21%) in optB88-vdW and 0.27 (30%) in RPBE. These are too few for a pass.", "A lower arrangement may exist. A fragment that is no step's reactant has seldom had such a start.", "Of 161 random states and tops on covered faces, a search twice as long from another seed found one lower by over 0.1 eV for 29 (18%), by 1.12 eV at most, and only a higher one for 25. It found one for 1 of the 2 that had none.", "In 14 random cases with no spin in the narrower cells, VASP's r²SCAN+rVV10 gave the saddles' heights over their two ends within 0.008 eV of this program's on average (1.0% of their mean size), and 0.04 eV at worst."], "search": "The learned potential PET-MAD relaxed 72 starts, and then 32 changes to the lowest. Some were set aside, as it broke up (7 starts); it bonded to a spectator (4 starts); a spectator broke up (1 start); a spectator rose out of contact with the slab (1 start). Another learned potential relaxed the lowest again. DFT relaxed 4 of the proposed structures.", "reaction": "SiH4(g) + HCl(g) → SiH2Cl* + 1.5 H2(g)", "its_energy_eV": {"covered": {"rev-vdW-DF2": -1.54, "r²SCAN+rVV10": -1.71, "optB88-vdW": -1.62, "RPBE": -0.15, "range": "1.56 eV, 124% of their mean size (0.17 eV without RPBE)", "signs": "agree"}, "clean": {"rev-vdW-DF2": -2.28, "r²SCAN+rVV10": -2.54, "optB88-vdW": -2.12, "RPBE": -1.39}}, "rise_from_the_clean_face_eV": {"rev-vdW-DF2": 0.74, "r²SCAN+rVV10": 0.83, "optB88-vdW": 0.5, "RPBE": 1.24, "range": "0.74 eV, 89% of their mean size (0.33 eV without RPBE)", "signs": "agree"}, "in_rev-vdW-DF2": {"bonded": "Si to 1 Co", "bonded_on_the_clean_face": "Si to 2 Co and 2 Si; H to 1 Co; Cl to 1 Co", "bonds_to_the_slab_Å": {"Si1–Co(s)": [2.25]}, "own_bonds_Å": {"Si1–H2": 1.51, "Si1–H3": 1.51, "Si1–Cl4": 2.22}, "bader_charge_e": -0.28, "bader_charges_e": {"Si1": 1.8, "H2": -0.66, "H3": -0.66, "Cl4": -0.76}, "work_function_eV": {"the_layer_alone": 2.56, "with_it": 3.12}, "wavenumbers_cm-1": "91 122 130 176 279 373 570 758 821 939 2008 2043", "to_the_nearest_spectators_Å": ["Cl4–H(l) 2.60", "Cl4–H(l) 2.61", "Si1–H(l) 2.61"], "structure_Å": "Si1 0.00 0.00 2.13; H2 -0.05 -1.44 2.59; H3 -1.23 0.61 2.76; Cl4 1.32 0.60 3.82; Co(s) 0.27 0.35 -0.07; H(l) 2.97 2.49 3.17; H(l) 2.20 -1.72 3.00; H(l) 0.69 2.50 1.86"}, "notes": ["Some of the clean face's values are from a cell of another width."], "run_times": ["a search for a fragment's layers with the learned potential PET-MAD (248 atoms): 10,028 s on 16 vCPUs (AMD EPYC).", "anneals by molecular dynamics, and relaxations with a learned potential, and not DFT (203 atoms): 44 s on one shared H100.", "relaxations with a learned potential, and not DFT, 2 runs (203 to 207 atoms): 2 s each on one shared H100.", "rev-vdW-DF2 relaxation of a slab in our DFT code, 8 runs (203 to 207 atoms): 193 to 829 s each on 16 vCPUs (AMD EPYC, Intel Xeon).", "rev-vdW-DF2 single point on a slab in our DFT code, with a search for lower electronic states, 4 runs (203 to 207 atoms): 195 to 3,755 s each on 16 vCPUs (AMD EPYC, Intel Xeon).", "a search for a fragment's poses with the learned potential PET-MAD (132 atoms): 242 s on 16 vCPUs (AMD EPYC).", "a search for a fragment's poses among spectators with the learned potential PET-MAD (207 atoms): 1,223 s on 16 vCPUs (AMD EPYC).", "r²SCAN+rVV10 single point on a slab in our DFT code, with a search for lower electronic states, 2 runs (203 to 207 atoms): 494 to 541 s each on 16 vCPUs (Intel Xeon).", "optB88-vdW single point on a slab in our DFT code, with a search for lower electronic states, 2 runs (203 to 207 atoms): 55 to 84 s each on 16 vCPUs (AMD EPYC, Intel Xeon).", "RPBE single point on a slab in our DFT code, with a search for lower electronic states, 2 runs (203 to 207 atoms): 40 to 65 s each on 16 vCPUs (AMD EPYC, Intel Xeon).", "rev-vdW-DF2 force constants of an adsorbate by finite differences in our DFT code (207 atoms): 804 s on 16 vCPUs (AMD EPYC)."]}